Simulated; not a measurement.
{"formula": "LiCaTlPb", "space_group": "F-43m", "property": "relaxed structure and formation energy", "method": {"name": "r²SCAN", "program": "our DFT code", "known_error": "On alloys and other crystals with few anions or none in our tests, it missed measured formation enthalpies by 0.05 eV per atom and volumes by 1.5% on average. Its competing phases and elements may have used any of our builds. Put on one zero, their energies agreed within 0.13 meV per atom in nine of ten, but about one magnetic run in fifty ended in another state."}, "notes": ["A learned potential took the relaxation's first steps, and DFT finished it. No distortion of lower symmetry was looked for, except any that an order of spins or orbitals brings, so the crystal may be unstable against one.", "The values with spin–orbit coupling rest on a further run, with no atom moved. All the others leave it out. In our tests on six compounds, our DFT code and VASP differed by 0.01 eV per atom on average in the coupling's effect on the formation energy.", "The hull is built from a list of measured and predicted phases of these elements, in the same method. Most of those were relaxed by a learned potential and then loosely by DFT, which in a few left the potential's cell as it was.", "Without spin–orbit coupling, which lowers free atoms of Tl, Pb, Bi and Po, the cohesive energy is too high.", "The formation energy is relative to bcc Li, fcc Ca, hcp Tl and fcc Pb.", "Our list of phases has no other structure of this formula, so none was compared."], "caution": "Some of these results are doubtful; see the notes after them.", "values": {"formation_energy_eV_per_atom": -0.452, "energy_above_hull_meV_per_atom": 2, "cohesive_energy_eV_per_atom": 2.59, "band_gap_eV": 0.0, "states_at_fermi_level_per_eV_per_atom": 0.018, "unenhanced_sommerfeld_coefficient_mJ_per_K2_per_mol_of_atoms": 0.04, "density_g_per_cm3": 7.31, "volume_Å3_per_atom": 26.03, "magnetic_order": "none", "formation_energy_with_spin_orbit_eV_per_atom": -0.481, "band_gap_with_spin_orbit_eV": 0.0, "states_at_fermi_level_with_spin_orbit_per_eV_per_atom": 0.05, "dimensions_of_bonding": 3, "is_polar": false, "nearest_neighbours_Å": {"Ca–Tl": 3.23, "Li–Pb": 3.23, "Li–Tl": 3.23}, "neighbours": {"Li": "4 Tl at 3.23 Å, 4 Pb at 3.23 Å and 6 Ca at 3.73 Å", "Ca": "4 Tl at 3.23 Å, 4 Pb at 3.23 Å and 6 Li at 3.73 Å", "Tl": "4 Ca at 3.23 Å, 4 Li at 3.23 Å and 6 Pb at 3.73 Å", "Pb": "4 Li at 3.23 Å, 4 Ca at 3.23 Å and 6 Tl at 3.73 Å"}, "lowest_mixture_of_other_formulas": [{"formula": "LiTl", "space_group": "Pm-3m", "share_of_atoms": 0.5, "formation_energy_eV_per_atom": -0.251, "structure_is_from": "the Materials Project"}, {"formula": "CaPb", "space_group": "Cmcm", "share_of_atoms": 0.5, "formation_energy_eV_per_atom": -0.658, "structure_is_by_analogy": true}], "energy_above_that_mixture_meV_per_atom": 2}, "structure": {"cell": {"a": 7.468}, "sites": [["Li", "4a", 0, 0, 0], ["Ca", "4b", 0.5, 0.5, 0.5], ["Tl", "4c", 0.25, 0.25, 0.25], ["Pb", "4d", 0.75, 0.75, 0.75]], "relaxed_in": "r²SCAN", "before_relaxation": {"source": "a calculated one from the Alexandria database", "space_group": "F-43m", "cell": {"a": 7.515}, "sites": [["Li", "4a", 0, 0, 0], ["Ca", "4b", 0.5, 0.5, 0.5], ["Tl", "4c", 0.25, 0.25, 0.25], ["Pb", "4d", 0.75, 0.75, 0.75]]}}, "notes_on_the_results": {"notes": ["The states at the Fermi level are averaged over about 0.1 eV. The mesh of k-points doesn't resolve so few, so they and the Sommerfeld coefficient are only rough.", "No moments survive from a start with parallel spins.", "Any gap is under 0.05 eV, as the valence and conduction bands touch or nearly do. They are at most 0.01 eV apart.", "With spin–orbit coupling it has no gap, as the valence and conduction bands overlap by at least 0.03 eV.", "Its bands, in r²SCAN, touch or overlap only slightly, and that functional can close a real gap."]}, "run_times": {"relaxation_and_ground_state": ["The learned potential PET-MAD, first guess at the structure, which DFT may not use (4 atoms): 15 s on 4 vCPUs (AMD EPYC).", "Our DFT code, r²SCAN single point, 3 runs (4 atoms, 5×5×5 k-mesh): from 7 s (spin-polarised) to 10 s (spin-polarised, light settings) on 4 vCPUs (Intel Xeon), summing to 24 s.", "Our DFT code, r²SCAN relaxation, 2 runs (4 atoms, 4 steps): 8 s (7×7×7 k-mesh) and 12 s (6×6×6 k-mesh) on 4 vCPUs (Intel Xeon).", "Our DFT code, r²SCAN single point with band energies, 5 runs (4 atoms, 6×6×6 k-mesh): from 6 s (bands at 11 k-points) to 13 s (bands at 234 k-points) on 4 vCPUs (Intel Xeon), summing to 47 s.", "Our DFT code, r²SCAN single point with density of states (4 atoms, 11×11×11 k-mesh): 14 s on 4 vCPUs (Intel Xeon).", "Our DFT code, r²SCAN+SOC single point with density of states (4 atoms, 11×11×11 k-mesh): 13 s on 16 vCPUs (Intel Xeon).", "Our DFT code, r²SCAN+SOC single point with band energies (4 atoms, 11×11×11 k-mesh, bands at 9 k-points): 24 s on 4 vCPUs (Intel Xeon).", "Our DFT code, r²SCAN+SOC single point with band energies (4 atoms, 11×11×11 k-mesh, with a search for the band edges over many further k-points): 31 s on 16 vCPUs (Intel Xeon).", "Together these used 21 vCPU-minutes."]}}